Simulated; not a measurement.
{"material": "P6₃/mmc PdTe(10-11) on P-62m TaN(10-11)", "family": "joints between two conductors", "design": {"substrate": "TaN", "film": "PdTe", "fit": 1}, "method": "One abrupt interface between two stoichiometric slabs in vacuum, at 0 K, with the film strained to the substrate. Indices are on the axes of each space group's standard setting. Each crystal was relaxed beforehand in r²SCAN+rVV10 in VASP. The learned potential PET-MAD ranked its faces and endings, and with D3 chose the arrangement, and but for magnetic metals and some other magnets set the film's thinning and inner displacements and each slab's far face, which DFT holds as they are. r²SCAN+rVV10 in our DFT code (PAW, 480 eV, dipole correction) relaxed up to 6 Å on each side of the interface, and the same atoms of each slab alone, for up to three pairs of endings. The values are those of the pair with the highest work of separation less the cost of its two cuts, which is the potential's less what the bare slabs gain in DFT.", "check_against_measurements": {"summary": "The works were compared with published values for 30 pairs. The 6 pairs of solid elements, whose values rest on estimated surface energies, were 0.27 J/m² off (root mean square), but the 24 of a metal on a carbide, nitride or boride, mostly measured as liquid drops and then raised by 28% (the median by which the solid metals' calculated surface energies exceed their liquids' measured surface tensions), were 1.3 J/m² too high on average, and their differences hardly beat predicting none (1.15 against 1.26 J/m²). The work functions of 41 faces, nearly all of elements, were 0.31 eV off, and 0.11 eV too low on average. Works between other compounds, and the distance, are unchecked. About a fifth of the library was added after this comparison: most of its magnets, ordered alloys and semimetals, every crystal of over 24 atoms, and those with Pr, Nd or a noble gas.", "properties": {"work of separation": {"bar": "missed, with an error in a change of 1.18 J/m², against a bar of 0.45 and 1.44 for predicting no change", "least_change_taken_as_resolved": "1.45 J/m²"}, "contact potential": {"bar": "missed, with an error in a change of 0.41 eV, against a bar of 0.30 and 0.82 for predicting no change", "least_change_taken_as_resolved": "0.45 eV"}}}, "warnings": ["Nothing tests how far the two crystals would react in time, or whether this interface could be grown. Other faces, endings or oxygen contents can give very different values."], "caution": "Some of these results are doubtful; see the notes after them.", "substrate": {"formula": "TaN", "space_group": "P-62m", "lattice_lengths_A": [5.193, 5.193, 2.905], "face": "(10-11)", "cells_in_the_ending": 1, "outer_planes_before_relaxing": "N, Ta at 0.6 Å, TaN at 1.0 Å, Ta at 1.4 Å", "on_the_relaxed_bare_face": "each element's outermost atom lies at a depth of 0.0 Å for N and 0.5 Å for Ta", "bare_work_function_eV": 4.09}, "film": {"formula": "PdTe", "space_group": "P6_3/mmc", "lattice_lengths_A": [4.17, 4.17, 5.708], "face": "(10-11)", "cells_in_the_ending": 1, "outer_planes_before_relaxing": "Pd, PdTe at 1.4 Å, Te at 1.8 Å", "on_the_relaxed_bare_face": "each element's outermost atom lies at a depth of 0.0 Å for Te and 0.8 Å for Pd", "note": "The lattice lengths are the unstrained crystal's, and the bare levels the strained film's.", "bare_work_function_eV": 4.99}, "fit": "4 cells of PdTe(10-11) on 4 of TaN(10-11), with [1-10-1] along [1-10-1], in 111.2 Å² and 184 atoms; the film is strained by +3.1% and −4.2% in the plane and +1.1% along its normal", "values": {"work_of_separation_J_per_m2": 1.98, "shortest_distance_across_A": 2.13, "contact_potential_eV": 0.9}, "standard_errors": {}, "definitions": {"work_of_separation_J_per_m2": "The energy to part the interface into two relaxed slabs, with the film still strained.", "shortest_distance_across_A": "The shortest distance between an atom of the substrate and one of the film.", "contact_potential_eV": "The film's work function less the substrate's, on the bare faces that join."}, "search": ["the learned potential PET-MAD, with D3's dispersion, relaxed 32 placings of 2 pairs of endings, and has a work of separation of 1.93 J/m² for this one", "TaN ends, before relaxing and in one cell of its face, in N, Ta at 0.6 Å, TaN at 1.0 Å, Ta at 1.4 Å", "PdTe ends, before relaxing and in one cell of its face, in Pd, PdTe at 1.4 Å, Te at 1.8 Å"], "other_endings": ["in the same DFT with PdTe ending in PdTe, Te at 0.5 Å, Pd at 1.8 Å, which ranks 0.34 J/m² behind: contact potential +0.96 eV and work of separation 1.66 J/m², with a bare work function of 5.04 eV for PdTe and Pd–N nearest across (its joined cell's furthest atom, of Te, moved 0.89 Å)"], "bonding": "shortest distance across 2.13 Å (Pd–N, the film's atom first); contacts within 1.17 times their covalent radii and 0.7 Å of both atoms' shortest: Pd–N 2.7 per nm² at 2.13–2.25 Å, Pd–Ta 14.4 per nm² at 2.66–3.30 Å, Te–Ta 4.5 per nm² at 2.82–3.07 Å", "structure": {"cell_A": [[7.789, 5.354, 0.0], [-5.193, 10.707, 0.0], [0.0, 0.0, 38.4]], "symbols": "N Ta Ta N Ta N N Ta Ta N Ta N N Ta Ta N Ta N N Ta Ta N Ta N N Ta Ta N Ta N N Ta Ta N Ta N N Ta Ta N Ta N N Ta Ta N Ta N N Ta Ta N Ta N N Ta Ta N Ta N N Ta Ta N Ta N N Ta Ta N Ta N N Ta Ta N Ta N N Ta Ta N Ta N N Ta Ta N Ta N N Ta Ta N Ta N N Ta Ta N Ta N N Ta Ta N Ta N N Ta Ta N Ta N N Ta Ta N Ta N Te Pd Te Pd Te Pd Te Pd Te Pd Te Pd Te Pd Te Pd Te Pd Te Pd Te Pd Te Pd Te Pd Te Pd Te Pd Te Pd Te Pd Te Pd Te Pd Te Pd Te Pd Te Pd Te Pd Te Pd Te Pd Te Pd Te Pd Te Pd Te Pd Te Pd Te Pd Te Pd", "substrate_atoms": 120, "positions_from_the_learned_potential_A": [[3.57, 10.07, 7.37], [2.64, 8.43, 7.97], [-0.0, 6.19, 8.25], [-2.0, 6.37, 8.16], [0.02, 9.72, 8.63], [0.99, 7.75, 9.17], [3.61, 8.6, 9.75], [2.59, 6.77, 10.28], [2.59, 10.11, 10.67], [0.56, 10.08, 10.68], [0.0, 8.03, 11.07], [1.01, 6.21, 11.64], [-1.58, 7.04, 12.17], [-0.0, 10.55, 12.72], [2.6, 8.51, 13.13], [0.56, 8.51, 13.13], [0.0, 6.46, 13.53], [3.6, 9.98, 14.07], [-1.59, 5.46, 14.6], [0.01, 8.98, 15.18], [2.59, 6.94, 15.58], [0.57, 6.94, 15.56], [2.6, 10.23, 15.97], [3.61, 8.41, 16.52], [1.01, 9.24, 17.12], [-0.03, 7.33, 17.62], [5.18, 10.73, 18.01], [3.21, 10.7, 17.96], [2.65, 8.69, 18.44], [-1.67, 6.91, 18.8], [-1.62, 10.07, 7.37], [-2.56, 8.43, 7.97], [2.59, 11.55, 8.25], [0.6, 11.72, 8.16], [2.62, 15.07, 8.63], [3.59, 13.1, 9.17], [-1.59, 8.6, 9.75], [-2.6, 6.77, 10.28], [-2.61, 10.11, 10.67], [-4.63, 10.08, 10.68], [2.6, 13.39, 11.07], [3.61, 11.56, 11.64], [1.01, 12.39, 12.17], [2.6, 15.91, 12.72], [-2.6, 8.51, 13.13], [3.15, 13.86, 13.13], [2.59, 11.82, 13.53], [-1.59, 9.98, 14.07], [1.01, 10.82, 14.62], [2.58, 14.34, 15.18], [-2.6, 6.94, 15.54], [3.17, 12.3, 15.56], [-2.61, 10.24, 15.96], [-1.58, 8.42, 16.48], [-4.25, 9.29, 17.1], [2.57, 12.7, 17.61], [-0.05, 10.77, 17.98], [-2.06, 10.68, 18.05], [-2.61, 8.65, 18.31], [0.96, 12.26, 18.8], [6.16, 4.71, 7.37], [0.04, 13.78, 7.97], [-2.6, 11.55, 8.25], [0.6, 1.02, 8.16], [2.62, 4.36, 8.63], [-1.61, 13.1, 9.17], [1.01, 13.95, 9.75], [-0.0, 12.13, 10.28], [5.18, 4.75, 10.67], [3.16, 4.73, 10.68], [2.6, 2.68, 11.07], [-1.58, 11.56, 11.64], [1.01, 1.68, 12.17], [2.6, 5.2, 12.72], [0.0, 13.86, 13.13], [3.15, 3.15, 13.13], [-2.6, 11.82, 13.53], [6.2, 4.62, 14.08], [-4.19, 10.82, 14.62], [2.59, 3.63, 15.19], [-0.02, 12.28, 15.58], [-2.04, 12.29, 15.58], [5.18, 4.86, 15.98], [0.98, 13.76, 16.54], [3.54, 3.91, 17.14], [2.56, 1.98, 17.62], [7.73, 5.44, 18.08], [5.77, 5.34, 17.95], [-0.06, 14.0, 18.45], [0.9, 1.64, 18.79], [0.97, 4.71, 7.37], [0.04, 3.07, 7.97], [5.19, 6.19, 8.25], [3.2, 6.37, 8.16], [5.22, 9.72, 8.63], [6.18, 7.75, 9.17], [1.01, 3.25, 9.75], [-0.0, 1.42, 10.28], [-0.01, 4.75, 10.67], [-2.04, 4.73, 10.68], [5.2, 8.03, 11.07], [6.21, 6.21, 11.64], [3.61, 7.04, 12.17], [5.19, 10.55, 12.72], [-0.0, 3.15, 13.13], [5.75, 8.51, 13.13], [5.19, 6.46, 13.53], [1.02, 4.63, 14.06], [3.6, 5.46, 14.63], [5.19, 8.98, 15.15], [-0.01, 1.59, 15.57], [5.76, 6.92, 15.56], [-0.0, 4.89, 15.95], [0.99, 3.07, 16.5], [-1.6, 3.9, 17.0], [5.18, 7.34, 17.6], [2.5, 5.42, 18.09], [0.51, 5.32, 17.96], [-0.06, 3.32, 18.4], [3.61, 6.91, 18.82], [-0.11, 5.44, 31.03], [1.32, 3.2, 30.52], [3.36, 4.96, 30.45], [-1.25, 3.45, 29.24], [1.17, 3.22, 27.82], [3.37, 5.03, 27.7], [-1.53, 5.51, 27.44], [0.93, 5.29, 26.11], [3.43, 5.08, 24.8], [-1.52, 5.49, 24.66], [0.1, 3.33, 24.37], [2.48, 3.11, 23.05], [-1.63, 5.51, 21.96], [0.14, 3.48, 21.4], [1.66, 5.59, 20.95], [5.51, 9.02, 20.04], [0.54, 9.45, 31.03], [1.97, 7.21, 30.52], [4.0, 8.97, 30.45], [-0.6, 7.46, 29.24], [1.82, 7.23, 27.82], [4.02, 9.05, 27.7], [-0.88, 9.53, 27.44], [1.58, 9.31, 26.11], [4.13, 9.06, 24.95], [-0.84, 9.53, 24.62], [0.74, 7.35, 24.33], [3.13, 7.02, 22.88], [-0.87, 9.81, 21.9], [0.76, 8.07, 20.24], [3.04, 9.23, 21.26], [-1.83, 7.78, 20.71], [1.19, 13.47, 31.03], [2.62, 11.23, 30.52], [-3.14, 7.63, 30.45], [0.05, 11.48, 29.24], [2.47, 11.25, 27.82], [-3.12, 7.71, 27.7], [-0.23, 13.54, 27.44], [2.23, 13.32, 26.11], [-3.11, 7.71, 24.81], [-0.24, 13.57, 24.57], [1.37, 11.41, 24.33], [3.7, 11.19, 23.02], [-0.38, 13.89, 21.45], [1.15, 10.89, 20.46], [3.32, 13.37, 20.37], [-1.49, 11.88, 20.21], [7.03, 6.78, 31.03], [-4.52, 9.89, 30.52], [-2.49, 11.65, 30.45], [5.89, 4.79, 29.24], [-4.67, 9.91, 27.82], [-2.47, 11.72, 27.7], [5.61, 6.85, 27.44], [0.29, 1.28, 26.11], [-2.28, 11.8, 24.97], [5.59, 6.84, 24.58], [1.93, 15.33, 24.31], [-3.38, 9.92, 23.28], [5.82, 6.96, 21.83], [1.83, 15.48, 20.74], [1.39, 1.09, 21.47], [4.24, 5.43, 20.33]], "relaxed_positions_A": [[3.57, 10.07, 7.37], [2.64, 8.43, 7.97], [-0.0, 6.19, 8.25], [-2.0, 6.37, 8.16], [0.02, 9.72, 8.63], [0.99, 7.75, 9.17], [3.61, 8.6, 9.75], [2.59, 6.77, 10.28], [2.59, 10.11, 10.67], [0.56, 10.08, 10.68], [0.0, 8.03, 11.07], [1.01, 6.21, 11.64], [-1.58, 7.04, 12.17], [0.0, 10.55, 12.72], [2.6, 8.51, 13.13], [0.56, 8.51, 13.13], [-0.0, 6.46, 13.53], [3.62, 9.99, 14.08], [-1.58, 5.46, 14.59], [0.02, 8.97, 15.18], [2.6, 6.94, 15.57], [0.56, 6.93, 15.55], [2.61, 10.22, 15.98], [3.63, 8.42, 16.53], [1.02, 9.23, 17.09], [-0.02, 7.33, 17.64], [5.19, 10.74, 17.97], [3.2, 10.71, 17.95], [2.67, 8.68, 18.48], [-1.64, 6.9, 18.78], [-1.62, 10.07, 7.37], [-2.56, 8.43, 7.97], [2.59, 11.55, 8.25], [0.6, 11.72, 8.16], [2.62, 15.07, 8.63], [3.59, 13.1, 9.17], [-1.59, 8.6, 9.75], [-2.6, 6.77, 10.28], [-2.61, 10.11, 10.67], [-4.63, 10.08, 10.68], [2.6, 13.39, 11.07], [3.61, 11.56, 11.64], [1.01, 12.39, 12.17], [2.6, 15.91, 12.72], [-2.6, 8.51, 13.13], [3.15, 13.86, 13.13], [2.59, 11.81, 13.53], [-1.58, 9.98, 14.08], [1.02, 10.8, 14.6], [2.59, 14.33, 15.18], [-2.6, 6.94, 15.54], [3.16, 12.29, 15.55], [-2.61, 10.23, 15.96], [-1.57, 8.42, 16.48], [-4.22, 9.28, 17.09], [2.57, 12.69, 17.6], [-0.04, 10.76, 17.94], [-2.05, 10.68, 17.99], [-2.56, 8.67, 18.34], [0.97, 12.24, 18.78], [6.16, 4.71, 7.37], [0.04, 13.78, 7.97], [-2.6, 11.55, 8.25], [0.6, 1.02, 8.16], [2.62, 4.36, 8.63], [-1.61, 13.1, 9.17], [1.01, 13.95, 9.75], [-0.0, 12.13, 10.28], [5.18, 4.75, 10.67], [3.16, 4.73, 10.68], [2.6, 2.68, 11.07], [-1.58, 11.56, 11.64], [1.01, 1.68, 12.17], [2.6, 5.2, 12.72], [0.0, 13.86, 13.13], [3.15, 3.15, 13.13], [-2.6, 11.81, 13.53], [6.21, 4.63, 14.08], [-4.19, 10.81, 14.6], [2.6, 3.62, 15.19], [-0.01, 12.29, 15.55], [-2.05, 12.28, 15.56], [5.19, 4.86, 15.98], [1.01, 13.76, 16.54], [3.57, 3.88, 17.12], [2.55, 1.98, 17.61], [7.75, 5.45, 18.02], [5.77, 5.35, 17.93], [-0.03, 13.99, 18.46], [0.93, 1.65, 18.79], [0.97, 4.71, 7.37], [0.04, 3.07, 7.97], [5.19, 6.19, 8.25], [3.2, 6.37, 8.16], [5.22, 9.72, 8.63], [6.18, 7.75, 9.17], [1.01, 3.25, 9.75], [-0.0, 1.42, 10.28], [-0.01, 4.75, 10.67], [-2.04, 4.73, 10.68], [5.2, 8.03, 11.07], [6.21, 6.21, 11.64], [3.61, 7.04, 12.17], [5.19, 10.55, 12.72], [0.0, 3.15, 13.13], [5.75, 8.51, 13.13], [5.19, 6.45, 13.53], [1.03, 4.63, 14.07], [3.61, 5.45, 14.61], [5.2, 8.97, 15.16], [-0.01, 1.59, 15.55], [5.75, 6.92, 15.55], [0.01, 4.87, 15.95], [1.02, 3.07, 16.5], [-1.58, 3.89, 16.99], [5.19, 7.34, 17.61], [2.54, 5.44, 18.02], [0.52, 5.32, 17.92], [-0.04, 3.33, 18.43], [3.61, 6.92, 18.83], [-0.11, 5.49, 31.09], [1.32, 3.25, 30.58], [3.35, 5.0, 30.52], [-1.26, 3.49, 29.3], [1.16, 3.27, 27.89], [3.37, 5.08, 27.76], [-1.54, 5.56, 27.5], [0.93, 5.34, 26.18], [3.46, 5.13, 24.84], [-1.46, 5.57, 24.67], [0.14, 3.37, 24.44], [2.5, 3.2, 23.04], [-1.64, 5.49, 21.97], [0.06, 3.46, 21.45], [1.68, 5.48, 20.94], [5.5, 8.97, 19.94], [0.54, 9.5, 31.09], [1.97, 7.26, 30.58], [4.0, 9.02, 30.52], [-0.61, 7.51, 29.3], [1.81, 7.28, 27.89], [4.02, 9.09, 27.76], [-0.89, 9.57, 27.5], [1.58, 9.35, 26.18], [4.18, 9.11, 25.01], [-0.8, 9.62, 24.62], [0.76, 7.4, 24.37], [3.08, 6.98, 22.84], [-0.94, 9.85, 21.91], [0.8, 7.95, 20.31], [3.01, 9.24, 21.28], [-1.82, 7.77, 20.72], [1.19, 13.52, 31.09], [2.61, 11.28, 30.58], [-3.14, 7.68, 30.52], [0.04, 11.52, 29.3], [2.46, 11.3, 27.89], [-3.12, 7.75, 27.76], [-0.24, 13.59, 27.5], [2.22, 13.37, 26.18], [-3.07, 7.77, 24.87], [-0.19, 13.64, 24.52], [1.4, 11.45, 24.38], [3.77, 11.14, 23.15], [-0.4, 13.8, 21.51], [1.06, 10.78, 20.41], [3.31, 13.48, 20.34], [-1.5, 11.89, 20.14], [7.03, 6.82, 31.09], [-4.53, 9.94, 30.58], [-2.49, 11.7, 30.52], [5.88, 4.83, 29.3], [-4.68, 9.96, 27.89], [-2.48, 11.77, 27.76], [5.6, 6.9, 27.5], [0.28, 1.32, 26.18], [-2.27, 11.9, 25.02], [5.6, 6.87, 24.61], [1.97, 15.37, 24.38], [-3.33, 10.0, 23.39], [5.75, 6.94, 21.87], [1.81, 15.56, 20.71], [1.37, 1.1, 21.51], [4.26, 5.32, 20.28]], "largest_force_eV_per_A": 0.025}, "notes_on_the_results": {"warnings": ["The joined cell has rearranged, moving an atom of Pd in PdTe by 1.4 Å, and another search could end elsewhere.", "Alone, the slab of PdTe has rearranged, moving an atom of Pd by 1.6 Å. Its bare levels are that slab's, and the work is measured against it."]}, "run_times": ["structure search with the learned potential PET-MAD and D3 (184 atoms): 801 s on 16 vCPUs (AMD EPYC).", "r²SCAN+rVV10 relaxation of a slab in our DFT code, 5 runs (64 to 184 atoms): 109 to 1,024 s each on 16 vCPUs (AMD EPYC, Intel Xeon).", "r²SCAN+rVV10 single point of a slab in our DFT code, 2 runs (184 atoms): 400 to 497 s each on 60 vCPUs (Intel Xeon).", "r²SCAN+rVV10 single point of a slab in our DFT code, 3 runs (64 to 120 atoms): 89 to 138 s each on 16 vCPUs (AMD EPYC, Intel Xeon)."]}